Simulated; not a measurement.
{"formula": "MnTe", "space_group": "Fm-3m", "property": "Bader charges", "method": {"name": "r²SCAN+rVV10, with Bader's analysis of the density", "program": "our DFT code", "known_error": "In our tests on over 100 crystals, our DFT code's and VASP's mean charges of an element differed by 0.01 e in the median, and by about 0.3 e at most, in perchlorates, where our DFT code's match a calculation with all the electrons."}, "notes": ["A Bader charge is not an oxidation state: in a salt it's usually smaller, and in an alloy it also counts how the atoms share the space.", "Our own script averages the atoms' charges, and gives any maximum of the density on a bond between two like atoms of a non-metal or metalloid to those atoms.", "The values leave out spin–orbit coupling.", "The remaining notes are on the crystal's structure and ground state.", "A real form can lie above another if it is made at high pressure or temperature. DFT can also misrank two forms, as r²SCAN puts rutile above anatase, and hcp Co above bcc.", "Without a U, the gap in r²SCAN+rVV10 of a compound with moments on an open d shell can be several times too narrow.", "With spin–orbit coupling a gap in r²SCAN+rVV10 is usually too narrow, so it needn't be nearer the real one than the gap without.", "r²SCAN+rVV10 can choose the wrong magnetic order, or give one to a crystal that really has none."], "values": {"mean_charges_e": {"Mn": 1.02, "Te": -1.02}, "mean_basin_volumes_Å3": {"Mn": 13.8, "Te": 34.8}}, "structure": {"cell": {"a": 5.793}, "sites": [["Mn", "4a", 0, 0, 0], ["Te", "4b", 0.5, 0.5, 0.5]], "relaxed_in": "r²SCAN+rVV10", "starting_structure": "a calculated one from the Materials Project"}, "ground_state": {"method": "r²SCAN+rVV10", "program": "our DFT code", "energy_above_hull_meV_per_atom": 57, "magnetic_order": "antiferromagnetic"}, "notes_on_the_results": {"notes": ["The remaining notes are on the crystal's structure and ground state.", "The crystal lies 57 meV per atom above another structure of this formula, one from our own calculations in space group P4/nmm.", "Another structure of this formula, a measured one (COD 1537607) in space group P6_3/mmc, lies 45 meV per atom below the crystal."]}, "run_times": {"this_property": ["Our DFT code, r²SCAN+rVV10 single point with Bader charges (4 atoms, 500 k-points, spin-polarised): 15 s on 4 vCPUs (AMD EPYC)."]}}